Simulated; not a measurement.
{"formula": "BaNiRuAs2", "space_group": "I-4m2", "property": "Mössbauer parameters", "of": {"nucleus": "99Ru"}, "method": {"name": "r²SCAN", "program": "dft", "known_error": "In our tests its isomer shifts missed 11 measured ones by 0.06 mm/s on average, of a range of 1.9."}, "notes": ["The parameters are for atoms at rest. Velocities are for the γ ray of 89.4 keV. The coupling is eQVzz, for the excited level's tabulated quadrupole moment Q of +231 mb (Stone, IAEA, INDC(NDS)-0833, 2021).", "The hyperfine field rests on the calculated magnetic order, leaves out its orbital and dipolar parts, which can be as large, and isn't given as a value. In our tests on two oxides, with parallel spins, it was 0.9 and 2.9 times the measured one.", "The isomer shift is against Ru metal, from the density at the nucleus by a straight line that is fitted to the measured shifts of 11 sites. Four of those are complex ions, which we calculated in salts of our own choice. We haven't compared this nucleus's calculated couplings with measured ones.", "The gradients are those of the magnetic state, whose order, uneven filling of the orbitals or slight distortion can give a site a gradient or an asymmetry that the structure's symmetry forbids."], "caution": "The crystal's structure or ground state is in some doubt; see the notes after the results.", "values": {"sites": {"Ru": {"isomer_shift_mm_per_s": -0.43, "quadrupole_coupling_mm_per_s": -0.12, "Vzz_1e21_V_per_m2": -1.5, "asymmetry": 0, "Vzz_axis": "along c", "contact_hyperfine_field_T": null}}}, "structure": {"cell": {"a": 3.992, "c": 12.989}, "sites": [["Ba", "2a", 0, 0, 0], ["Ni", "2c", 0, 0.5, 0.25], ["Ru", "2d", 0, 0.5, 0.75], ["As", "4e", 0, 0, 0.3516]], "relaxed_in": "r²SCAN", "starting_structure": "a calculated one, made by putting other elements into a structure from the Materials Project or the Crystallography Open Database and relaxing it with the learned potential PET-OMat"}, "ground_state": {"method": "r²SCAN", "program": "dft", "energy_above_hull_meV_per_atom": 38, "magnetic_order": "ferromagnetic", "kind_of_order_is_decided_in_this_method": false}, "notes_on_the_results": {"notes": ["At Ru the calculation gives a contact hyperfine field of −1.0 T, counted as positive along the crystal's net spin moment.", "By Löwdin's projections, Ru's d orbitals hold 7.46 electrons, and dxy + dx²−y² − (dxz + dyz)/2 − dz² is −0.20, with z along the axis of Vzz. These counts move charge from anions to cations, so they compare only between sites with like neighbours, and to about 0.03 electron. A positive imbalance makes Vzz more positive, but uneven p orbitals, which aren't counted, often outweigh it.", "The remaining notes are on the crystal's structure and ground state.", "The magnetic order is undecided, since the lowest states are too close to rank with confidence. DFT often gives a metal weak moments that the real one lacks, so this one's may not be real."]}, "run_times": {"this_property": ["r²SCAN single point with electric field gradients (5 atoms, 3,969 k-points, spin-polarised): 60 s on 16 vCPUs (AMD EPYC).", "r²SCAN single point with electric field gradients (5 atoms, 1,944 k-points, spin-polarised): 75 s on 4 vCPUs (AMD EPYC).", "r²SCAN single point (5 atoms, 864 k-points, spin-polarised): 63 s on 4 vCPUs (AMD EPYC).", "Together these used 25 vCPU-minutes."]}}